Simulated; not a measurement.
{"formula": "Cs2LiNpCl6", "space_group": "Fm-3m", "property": "electric field gradients and quadrupole couplings", "method": {"name": "r²SCAN+U (U = 1 eV on Np)", "program": "dft", "known_error": "In our tests on 74 crystals, none a known magnet or with a U, 83 quadrupole couplings lay typically 10% from the measured ones, but small ones can be far off, and in four salts with nearly degenerate d orbitals Fe's Mössbauer splittings were mostly 1.6 to 3 times too large."}, "notes": ["The gradients are for atoms at rest. Vzz is the tensor's principal value of largest size. A coupling is the size of eQVzz/h, for the isotope's tabulated quadrupole moment Q (Stone, IAEA, INDC(NDS)-0833, 2021).", "Spin–orbit coupling is left out, which can move the gradients at and beside Np. In our tests it moved some heavy elements' by next to nothing, and Bi's in Bi₂Se₃ by over half.", "The gradients are those of the magnetic state, whose order, uneven filling of the orbitals or slight distortion can give a site a gradient or an asymmetry that the structure's symmetry forbids. Where it makes a site's atoms differ, the largest is given. An NQR line leaves out the hyperfine field of that order, which would split it.", "The remaining notes are on the crystal's structure and ground state.", "The ground state's moments on neptunium are the spins alone, without the orbital moments that spin–orbit coupling brings. The real moments on neptunium, and their order, may be quite different, or they may vanish.", "With spin–orbit coupling a gap in r²SCAN+U is usually too narrow, so it needn't be nearer the real one than the gap without.", "r²SCAN+U can choose the wrong magnetic order, or give one to a crystal that really has none."], "caution": "The crystal's structure or ground state is in some doubt; see the notes after the results.", "values": {"sites": {"Cs": {"Vzz_1e21_V_per_m2": 0.168, "asymmetry": 0.0, "isotope": "133Cs", "quadrupole_coupling_size_MHz": 0.014, "highest_NQR_line_MHz": 0.003}, "Li": {"Vzz_1e21_V_per_m2": 0.0}, "Np": {"Vzz_1e21_V_per_m2": null}, "Cl": {"Vzz_1e21_V_per_m2": 3.54, "asymmetry": 0.07, "Vzz_axis": "along ⟨100⟩ (along its bonds to Li and Np)", "isotope": "35Cl", "quadrupole_coupling_size_MHz": 6.98, "highest_NQR_line_MHz": 3.49}}}, "structure": {"cell": {"a": 10.668}, "sites": [["Cs", "8c", 0.25, 0.25, 0.25], ["Li", "4a", 0, 0, 0], ["Np", "4b", 0.5, 0.5, 0.5], ["Cl", "24e", 0.2434, 0, 0]], "relaxed_in": "r²SCAN+U (U = 1 eV on Np)", "starting_structure": "a calculated one from the Alexandria database"}, "ground_state": {"method": "r²SCAN+U", "program": "dft", "energy_above_hull_meV_per_atom": 3, "magnetic_order": "ferromagnetic", "kind_of_order_is_decided_in_this_method": false}, "notes_on_the_results": {"notes": ["In 10²¹ V/m², Vzz comes out as −7.08 (asymmetry 0.00) at Np. That isn't given as a value, since the f shell may be partly filled, and this calculation can't be relied on for which of its orbitals are filled.", "Among the atoms of Cl, Vzz lies along 3 different directions.", "By Löwdin's projections, Cl's p orbital along the axis of Vzz holds 1.79 electrons, and the two across it 1.85 each on average. These counts move charge from anions to cations, so they compare only between sites with like neighbours, and to about 0.03 electron. In our tests an imbalance of under 0.2 electron followed the gradient poorly.", "The remaining notes are on the crystal's structure and ground state.", "The magnetic order is undecided, since the lowest states are too close to rank with confidence. The spins lie 7.5 Å or more apart and hardly couple, so they would be paramagnetic at all but the lowest temperatures.", "An order of the f orbitals strains the crystal by up to 0.6% and shifts atoms by up to 0.02 Å, which is averaged out in the structure that is given.", "The electrons with a U may settle in several states, and this is the lowest that a search found in this cell."]}, "run_times": {"this_property": ["r²SCAN+U single point with electric field gradients (10 atoms, 128 k-points, spin-polarised): 55 s on 4 vCPUs (Intel Xeon).", "r²SCAN+U single point (10 atoms, 128 k-points, spin-polarised): 64 s on 4 vCPUs (Intel Xeon).", "Together these used 7.9 vCPU-minutes."]}}